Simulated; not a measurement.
{"formula": "CaAu9Bi2", "space_group": "R-3m", "property": "electric field gradients and quadrupole couplings", "method": {"name": "r²SCAN", "program": "dft", "known_error": "These runs use's own PAW data, which differ from the ground state's."}, "notes": ["Spin–orbit coupling is left out, which can move the gradients at and beside Au and Bi. In our tests it moved some heavy elements' by next to nothing, and Bi's in Bi₂Se₃ by over half."], "caution": "Some of these results are doubtful; see the notes after them.", "values": {"sites": {"Ca": {"Vzz_1e21_V_per_m2": 1.87, "asymmetry": 0.0, "isotope": "43Ca", "quadrupole_coupling_size_MHz": 1.84, "highest_NQR_line_MHz": 0.395}, "Au1": {"Vzz_1e21_V_per_m2": -21.3, "asymmetry": 0.0, "isotope": "197Au", "quadrupole_coupling_size_MHz": 281, "highest_NQR_line_MHz": 141}, "Au2": {"Vzz_1e21_V_per_m2": -28.0, "asymmetry": 0.0, "isotope": "197Au", "quadrupole_coupling_size_MHz": 370, "highest_NQR_line_MHz": 185}, "Au3": {"Vzz_1e21_V_per_m2": -21.9, "asymmetry": 0.47, "isotope": "197Au", "quadrupole_coupling_size_MHz": 289, "highest_NQR_line_MHz": 150}, "Bi": {"Vzz_1e21_V_per_m2": -5.02, "asymmetry": 0.0, "Vzz_axis": "along c", "isotope": "209Bi", "quadrupole_coupling_size_MHz": 51.3, "highest_NQR_line_MHz": 8.55}}}, "structure": {"cell": {"a": 5.613, "c": 27.903}, "sites": [["Ca", "3a", 0, 0, 0], ["Au", "3b", 0, 0, 0.5], ["Au", "6c", 0, 0, 0.3333], ["Au", "18h", 0.1657, 0.8343, 0.2508], ["Bi", "6c", 0, 0, 0.148]], "relaxed_in": "r²SCAN", "starting_structure": "a calculated one from the Alexandria database"}, "ground_state": {"method": "r²SCAN", "program": "dft", "energy_above_hull_meV_per_atom": 35, "magnetic_order": "none"}, "notes_on_the_results": {"notes": ["The gradients are for atoms at rest. Vzz is the tensor's principal value of largest size. A coupling is the size of eQVzz/h, for the isotope's tabulated quadrupole moment Q (Stone, IAEA, INDC(NDS)-0833, 2021, and for Bi arXiv:2503.19488). A site's number counts its element's sites in the structure's order.", "At Bi, a coarser mesh of k-points changes the gradient by 6%.", "By Löwdin's projections in the DFT code, Bi's p orbital along the axis of Vzz holds 1.15 electrons, and the two across it 1.06 each on average. These counts move charge from anions to cations, so they compare only between sites with like neighbours, and to about 0.03 electron. In our tests an imbalance of under 0.2 electron followed the gradient poorly.", "The gradient at Au1, Au2 and Au3 is less sure than the known error says. Those of linear gold(I) were 11 to 38% too small, and those of square-planar gold(III) up to 1.9 mm/s off, most of all where the measured one is near zero.", "At Ca, Au1, Au2 and Au3, a coarser mesh of k-points may change the gradient by up to a quarter, or by 0.04 × 10²¹ V/m² where it is small."]}, "run_times": {"this_property": ["r²SCAN single point with electric field gradients (12 atoms, 864 k-points): 3.9 min on 4 vCPUs (Intel Xeon).", "r²SCAN single point with electric field gradients on a coarser k-mesh as a check (12 atoms, 392 k-points): 56 s on 4 vCPUs (Intel Xeon).", "r²SCAN single point (12 atoms, 392 k-points): 35 s on 4 vCPUs (Intel Xeon).", "Together these used 22 vCPU-minutes."]}}